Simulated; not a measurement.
{"formula": "TiIrPt2", "space_group": "P4/mmm", "property": "Bader charges", "method": {"name": "r²SCAN, with Bader's analysis of the density", "program": "our DFT code", "known_error": "In our tests on over 100 crystals, our DFT code's and VASP's mean charges of an element differed by 0.01 e in the median, and by about 0.3 e at most, in perchlorates, where our DFT code's match a calculation with all the electrons."}, "notes": ["A Bader charge is not an oxidation state: in a salt it's usually smaller, and in an alloy it also counts how the atoms share the space.", "Our own script averages the atoms' charges, and gives any maximum of the density on a bond between two like atoms of a non-metal or metalloid to those atoms.", "Electrons between the atoms, as in an electride, count as an atom's unless the density has a maximum there.", "The values leave out spin–orbit coupling."], "values": {"mean_charges_e": {"Ti": 1.68, "Ir": -0.5, "Pt": -0.59}, "mean_basin_volumes_Å3": {"Ti": 8.6, "Ir": 16.8, "Pt": 16.8}}, "structure": {"cell": {"a": 3.86, "c": 3.954}, "sites": [["Ti", "1a", 0, 0, 0], ["Ir", "1c", 0.5, 0.5, 0], ["Pt", "2e", 0, 0.5, 0.5]], "relaxed_in": "r²SCAN", "starting_structure": "a calculated one from the Alexandria database"}, "ground_state": {"method": "r²SCAN", "program": "our DFT code", "energy_above_hull_meV_per_atom": 18, "magnetic_order": "none"}, "run_times": {"this_property": ["Our DFT code, r²SCAN single point with Bader charges (4 atoms, 3,456 k-points): 22 s on 4 vCPUs (AMD EPYC)."]}}